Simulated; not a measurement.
{"title": "On LaF₃(0001), Zn(CH₃)₂ hands one CH₃ to one La atom, and leaves with one of the surface's halogen atoms", "sort": "barrier of a ligand exchange", "process": "A model of a step in thermal atomic layer etching. Materials and reagents are varied systematically, so this pair needn't be a known or workable etch.", "equation": "F* + Zn(CH₃)₂ → CH₃* + ZnF(CH₃)", "notation": "A star marks what is bound to the surface. Each gas is the one written molecule, though some would condense or form dimers, as those of Al and Ga do strongly.", "surface": "LaF₃(0001). The reacting atom is one of the top La atoms, chosen for its low coordination. It starts with 9 F as neighbours, of which no F is terminal. Only paths that hand the ligand to that atom were searched.", "series": [{"series": "On fluorides and fluorinated surfaces, Zn(CH₃)₂ hands one CH₃ to a metal atom, and leaves with one of the surface's halogen atoms", "what_changes": "the surface", "here": "LaF₃(0001)"}, {"series": "On LaF₃(0001), a reagent hands one CH₃ to one La atom, and leaves with one of the surface's halogen atoms", "what_changes": "the reagent", "here": "Zn(CH₃)₂"}, {"series": "On LaF₃(0001), ZnL₂ hands one L to one La atom, and leaves with one of the surface's halogen atoms", "what_changes": "the ligand L", "here": "CH₃"}], "method": {"slab": "The slab was cut from the crystal, at r²SCAN+rVV10's lattice, as a stoichiometric and nonpolar one whose ending the learned potential PET-MAD chose. Both its sides were relaxed in r²SCAN+rVV10 before its lowest atoms were held. For this record DFT relaxed all but the 24 held atoms of the slab's 108 (La₂₇F₈₁), in a periodic cell of 12.39 by 12.39 Å at 60° (1.33 nm²) that is 27.5 Å high.", "dft": "Plane-wave PAW DFT, with a cutoff of 570 eV (around which the plane waves fade out), the Γ point alone, Gaussian smearing of 0.02 eV and a dipole correction. Each gas is one molecule in a box, at the same cutoff. Structures were converged on r²SCAN+rVV10's own forces, to 0.03 eV/Å unless a doubt says otherwise, by our optimiser, in which a learned potential only chooses the next point. Each energy is then a single point with a search for lower electronic states, magnetic ones included. The values in HSE06-D3(BJ), rev-vdW-DF2, RPBE and ωB97M-V are such single points on r²SCAN+rVV10's structures, and not those methods' own minima or saddles. RPBE has no dispersion term, so can put a state that dispersion binds, as it does a large adsorbed molecule, far too high.", "search": "Paths were searched with the potential PET-MAD (PET-MAD-S 1.6, learned from r²SCAN without spin), with D3(BJ) added. From 32 choices of reacting atoms it relaxed 260 poses with the bonds half made, tried to climb from 40 of them to saddles, and drove the bonds from 20 other starts, and found 23 paths, repeats included. The choices were of these sorts: Zn goes to a bridging F of the same La atom; Zn goes to a bridging F that isn't bonded to that La atom. One of the lowest paths was then tried in DFT. Each saddle has a negative curvature in DFT, and was followed down on both sides. A lower path, or another reaction altogether, may exist. Any barrier between the gas and the path's start wasn't searched for in DFT. Where a path's products lie above its saddle, it was ranked mostly by their energy in the potential. The potential also searched for deeper bound states, from about 30 starts in which the ligand had already passed. In r²SCAN+rVV10, none had a rise to the products over 0.1 eV above the path's largest.", "zero_point_terms": "They are harmonic, from the vibrations of 13 atoms at and around the reacting bonds, with all the others held.", "warnings": "The optimiser's points go through the program's interface for dynamics, which can warn of a trajectory's energy whenever the search jumps to an unrelated structure. A real change of electronic state at a given structure shows against its single point, and is then listed as a doubt."}, "known_errors": ["This sort missed our check against the temperatures at which chlorosilanes begin to exchange Cl for F on fluoride powders, which tests only an order. Over 14 cases, the path's highest point over the free reagent in r²SCAN+rVV10 put 16 of 22 like pairs (73%) in the measured order, where the mark was 75% and chance gives 50%. No other reagent or sort of surface was tested. Si(CH₃)₄, which doesn't react, lay above SiCl₄ on 5 of the 5 fluorides that have both values, where the mark was 5 of 6. No single step's measured barrier was found.", "A search with twice the effort and another seed led DFT to a highest saddle or a product over 0.1 eV lower in 8 of 28 repeated cases (by up to 1.19 eV), and to another sort of outcome in 3. On bare oxides alone, it found a lower one in 4 of 7. A finer k-mesh changed 14 cases' energies by 0.003 eV on average (0.4% of their mean size), and by at most 0.01.", "Molecules and crystals passed our check of the changes between like cases, against measured or tabulated enthalpies, which include the vibrations that these energies lack. r²SCAN+rVV10's mean errors, with their shares of the enthalpies' mean size, were 0.17 eV (5%) for 19 sublimations of halides, 0.10 eV (9%) for 13 gaseous dimers and adducts, 0.31 eV (33%) for 9 gas reactions that each exchange two to four F for Cl (half of it from InF₃ alone) and 0.33 eV (35%) for 4 reactions that form gaseous acetylacetonates. In the first two groups its values mostly lie above the enthalpies. On r²SCAN+rVV10's structures the four shares were 4, 8, 50 and 52% in HSE06-D3(BJ); 11, 10, 39 and 46% in rev-vdW-DF2; 43, 42, 41 and 53% in RPBE; 4, 5, 35 and 24% in ωB97M-V.", "Energies are electronic ones, extrapolated to no smearing, with no zero-point, thermal or entropy terms and no spin–orbit coupling. They hold for this slab and coverage, and the slab's size wasn't varied for this case."], "reacting_bonds": {"site_and_mechanism": "Zn goes to a bridging F that isn't bonded to that La atom", "bonds_to_form": ["C114–La27", "Zn109–F97"], "bonds_to_break": ["Zn109–C114"], "bonds_free_to_break_or_stay": ["F97–La5", "F97–La22"]}, "outcome": "One saddle was found on the path. The step's largest rise is from the adsorbed complex to the products apart.", "values": [{"quantity": "barrier", "definition": "The energy of the saddle less that of the adsorbed complex. The path itself starts 0.24 eV above the latter, and no barrier between those two was calculated.", "eV": {"r²SCAN+rVV10": 1.96, "HSE06-D3(BJ)": 1.93, "rev-vdW-DF2": 1.86, "RPBE": 1.57, "ωB97M-V": 2.03}, "agreement": "The slab's 4 methods with dispersion span 0.17 eV, or 9% of r²SCAN+rVV10's value.", "zero_point_term_to_add_eV": {"r²SCAN+rVV10": -0.06}}, {"quantity": "saddle's energy from the gas", "definition": "The energy of the saddle less that of the reactants apart. It's negative where the saddle lies below the gas's level.", "eV": {"r²SCAN+rVV10": 1.19, "HSE06-D3(BJ)": 1.19, "rev-vdW-DF2": 1.4, "RPBE": 2.01, "ωB97M-V": 1.29}, "agreement": "The slab's 4 methods with dispersion agree on the sign, and span 0.21 eV, or 18% of r²SCAN+rVV10's value. RPBE, without dispersion, has the same sign as r²SCAN+rVV10.", "zero_point_term_to_add_eV": {"r²SCAN+rVV10": 0.0}}, {"quantity": "reverse barrier", "definition": "The energy of the saddle less that of the path's end.", "eV": {"r²SCAN+rVV10": 0.31, "HSE06-D3(BJ)": 0.33, "rev-vdW-DF2": 0.23, "RPBE": 0.26, "ωB97M-V": 0.31}, "agreement": "The slab's 4 methods with dispersion span 0.10 eV, or 32% of r²SCAN+rVV10's value.", "zero_point_term_to_add_eV": {"r²SCAN+rVV10": 0.02}}, {"quantity": "largest rise", "definition": "Each method's own largest rise from one state to a later one, between the reactants and the products, among the states that it calculated. In r²SCAN+rVV10 it's from the adsorbed complex to the products apart.", "eV": {"r²SCAN+rVV10": 2.63, "HSE06-D3(BJ)": 2.55, "rev-vdW-DF2": 2.29, "RPBE": 2.01, "ωB97M-V": 2.62}, "agreement": "The slab's 4 methods with dispersion span 0.34 eV, or 13% of r²SCAN+rVV10's value.", "zero_point_term_to_add_eV": {"r²SCAN+rVV10": -0.07}}, {"quantity": "adsorption energy", "definition": "The energy of the adsorbed complex less that of the reactants apart. It's negative where the gas binds, before it reacts. Only places near the reacting sites were searched.", "eV": {"r²SCAN+rVV10": -0.77, "HSE06-D3(BJ)": -0.74, "rev-vdW-DF2": -0.46, "RPBE": 0.45, "ωB97M-V": -0.74}, "agreement": "The slab's 4 methods with dispersion agree on the sign, and span 0.31 eV, or 40% of r²SCAN+rVV10's value. RPBE, without dispersion, has the opposite sign to r²SCAN+rVV10.", "zero_point_term_to_add_eV": {"r²SCAN+rVV10": 0.05}}, {"quantity": "reaction energy", "definition": "The energy of the products apart less that of the reactants apart. It's negative where the step releases energy. The surface after was relaxed from this path's end, and may not be in its lowest form.", "eV": {"r²SCAN+rVV10": 1.86, "HSE06-D3(BJ)": 1.81, "rev-vdW-DF2": 1.83, "RPBE": 1.96, "ωB97M-V": 1.87}, "agreement": "The slab's 4 methods with dispersion agree on the sign, and span 0.06 eV, or 3% of r²SCAN+rVV10's value. RPBE, without dispersion, has the same sign as r²SCAN+rVV10.", "zero_point_term_to_add_eV": {"r²SCAN+rVV10": -0.02}}, {"quantity": "reaction energy before anything leaves", "definition": "The energy of the path's end less that of the reactants apart.", "eV": {"r²SCAN+rVV10": 0.88, "HSE06-D3(BJ)": 0.86, "rev-vdW-DF2": 1.17, "RPBE": 1.75, "ωB97M-V": 0.98}, "agreement": "The slab's 4 methods with dispersion agree on the sign, and span 0.31 eV, or 35% of r²SCAN+rVV10's value. RPBE, without dispersion, has the same sign as r²SCAN+rVV10.", "zero_point_term_to_add_eV": {"r²SCAN+rVV10": -0.02}}, {"quantity": "desorption energy of what leaves", "definition": "The energy of the products apart less that of the path's end. It includes the surface's relaxation afterwards, and no barrier to it was searched for.", "eV": {"r²SCAN+rVV10": 0.99, "HSE06-D3(BJ)": 0.95, "rev-vdW-DF2": 0.66, "RPBE": 0.21, "ωB97M-V": 0.89}, "agreement": "The slab's 4 methods with dispersion agree on the sign, and span 0.33 eV, or 33% of r²SCAN+rVV10's value. RPBE, without dispersion, has the same sign as r²SCAN+rVV10.", "zero_point_term_to_add_eV": {"r²SCAN+rVV10": 0.0}}], "rate_constants": {"about": "log₁₀ of rates in s⁻¹ over one saddle at one site, by harmonic transition-state theory. Each takes its method's energies, and r²SCAN+rVV10's quantum vibrations of the atoms that the zero-point terms cover, with those under 50 cm⁻¹ raised to that. The spread is that of the methods with dispersion. It isn't the whole error, since tunnelling, other paths, anharmonic motion and the other atoms' entropy are left out. None is given where a barrier is too low for the theory, or from a molecule that the method binds by under 3kT. They haven't been checked against measurements, and aren't rates of growth or etching.", "tables": [{"of": "From the gas over the saddle. It's for a free site and an ideal gas at 1 Torr, and holds while adsorbed molecules mostly desorb again. None is given where they would mostly fill the site. The products lie above this saddle, so the whole step can be far slower.", "rates": [{"celsius": 150, "log10_per_second": {"r²SCAN+rVV10": -13.1, "HSE06-D3(BJ)": -13.1, "rev-vdW-DF2": -15.6, "RPBE": -22.9, "ωB97M-V": -14.3}, "spread_in_decades": 2.5}, {"celsius": 250, "log10_per_second": {"r²SCAN+rVV10": -10.3, "HSE06-D3(BJ)": -10.3, "rev-vdW-DF2": -12.3, "RPBE": -18.2, "ωB97M-V": -11.2}, "spread_in_decades": 2.0}, {"celsius": 350, "log10_per_second": {"r²SCAN+rVV10": -8.3, "HSE06-D3(BJ)": -8.4, "rev-vdW-DF2": -10.0, "RPBE": -15.0, "ωB97M-V": -9.1}, "spread_in_decades": 1.7}]}, {"of": "From the adsorbed complex over the saddle. The molecule can desorb instead, so this doesn't rank gases by how readily they react. The products lie above this saddle, so the whole step can be far slower.", "rates": [{"celsius": 150, "log10_per_second": {"r²SCAN+rVV10": -9.7, "HSE06-D3(BJ)": -9.4, "rev-vdW-DF2": -8.5, "RPBE": null, "ωB97M-V": -10.5}, "spread_in_decades": 2.0}, {"celsius": 250, "log10_per_second": {"r²SCAN+rVV10": -5.3, "HSE06-D3(BJ)": -5.1, "rev-vdW-DF2": -4.3, "RPBE": null, "ωB97M-V": -6.0}, "spread_in_decades": 1.7}, {"celsius": 350, "log10_per_second": {"r²SCAN+rVV10": -2.3, "HSE06-D3(BJ)": -2.1, "rev-vdW-DF2": -1.5, "RPBE": null, "ωB97M-V": -2.9}, "spread_in_decades": 1.4}]}, {"of": "Backwards from the path's end over the saddle. The molecule can desorb instead, so this doesn't rank gases by how readily they react.", "rates": [{"celsius": 150, "log10_per_second": {"r²SCAN+rVV10": 8.1, "HSE06-D3(BJ)": 7.9, "rev-vdW-DF2": 9.1, "RPBE": 8.8, "ωB97M-V": 8.2}, "spread_in_decades": 1.2}, {"celsius": 250, "log10_per_second": {"r²SCAN+rVV10": 8.8, "HSE06-D3(BJ)": 8.7, "rev-vdW-DF2": 9.7, "RPBE": 9.4, "ωB97M-V": 8.9}, "spread_in_decades": 1.0}, {"celsius": 350, "log10_per_second": {"r²SCAN+rVV10": 9.3, "HSE06-D3(BJ)": 9.2, "rev-vdW-DF2": 10.0, "RPBE": 9.8, "ωB97M-V": 9.4}, "spread_in_decades": 0.8}]}]}, "notes": ["Once the gas had left, the ligand moved to another atom, from La27 to La22 and La5.", "The potential also found a route to the products apart with no saddle, whose top it puts at +1.6 eV, so the gas may be able to leave without crossing this one."], "states": {"about": "All of these are r²SCAN+rVV10's, unless a key names another method. An atom's number is its place in the cell, and a bonded neighbour is any atom within about 1.3 times the sum of the covalent radii, which at a saddle can be a mere contact. Energies count from the surface before the step, with any arriving gas far away. An imaginary wavenumber is from DFT's curvature along a direction that the optimiser's model gave, so its size is a lower limit. Stiff vibrations are the harmonic ones above 1300 cm⁻¹, of the atoms around the reacting bonds alone. A slab's gap and edges are those of the whole thin slab at its k-points, surface states and underside included, so they aren't the material's own. Where a molecule has no bound empty level, its LUMO is a state of its box. The dipole is the whole cell's, and is positive where its positive end is on top.", "in_order": [{"state": "the surface before the step", "is": "a minimum", "lengths_Å": {"F97–La5": 2.42, "F97–La22": 2.37}, "bonded_neighbours_Å": {"La5": "9 F at 2.37 to 2.97", "La22": "9 F at 2.37 to 2.97", "La27": "9 F at 2.37 to 2.97", "F97": "La22 2.37, La5 2.42"}, "bader_charges_e": {"La5": 2.39, "La22": 2.39, "La27": 2.39, "F97": -0.79}, "gap_eV": {"r²SCAN+rVV10": 6.93, "HSE06-D3(BJ)": 9.03}, "band_edges_from_the_vacuum_eV": {"r²SCAN+rVV10": {"highest_filled": -8.97, "lowest_empty": -2.04}, "HSE06-D3(BJ)": {"highest_filled": -10.03, "lowest_empty": -1.0}}, "dipole_e_Å": 0.01}, {"state": "the arriving gas", "is": "a molecule of ZnC₂H₆", "lengths_Å": {"Zn109–C114": 1.91}, "bonded_neighbours_Å": {"Zn109": "C114 1.91, C110 1.91", "C114": "H116 1.09, H115 1.09, H117 1.09, Zn109 1.91"}, "bader_charges_e": {"Zn109": 0.8, "C114": -0.37}, "homo_lumo_gap_eV": {"r²SCAN+rVV10": 5.91, "HSE06-D3(BJ)": 6.18}}, {"state": "the adsorbed complex", "is": "a minimum off the path, the lowest that was found with the gas whole, which may lie at another site", "energy_eV": -0.77, "lengths_Å": {"Zn109–C114": 1.93, "Zn109–F97": 2.31, "Zn109–La5": 3.5}, "bonded_neighbours_Å": {"La5": "9 F at 2.39 to 2.87, C110 3.20", "F97": "Zn109 2.31, La22 2.40, La5 2.47", "Zn109": "C114 1.93, C110 1.94, F97 2.31", "C114": "H116 1.09, H115 1.09, H117 1.10, Zn109 1.93, La27 3.20"}, "bader_charges_e": {"La5": 2.38, "F97": -0.81, "Zn109": 0.89, "C114": -0.42, "sum over the atoms from the gas": 0.04}, "gap_eV": {"r²SCAN+rVV10": 4.45, "HSE06-D3(BJ)": 6.0}, "dipole_e_Å": 0.03, "other_bonds_since_the_reactants": "La5–C110 formed"}, {"state": "the path's start", "is": "a minimum", "energy_eV": -0.53, "lengths_Å": {"C114–La27": 3.28, "Zn109–F97": 2.39, "Zn109–C114": 1.93, "F97–La5": 2.46, "F97–La22": 2.41}}, {"state": "the saddle", "is": "a saddle", "energy_eV": 1.19, "lengths_Å": {"C114–La27": 2.6, "Zn109–F97": 1.86, "Zn109–C114": 2.93, "F97–La5": 2.54, "F97–La22": 2.52}, "angles_deg": {"Zn109–C114–La27": 115, "C114–Zn109–F97": 65, "La5–F97–Zn109": 116, "La22–F97–Zn109": 116}, "imaginary_wavenumber_per_cm": 82, "bonded_neighbours_Å": {"La5": "9 F at 2.35 to 2.66", "La22": "9 F at 2.35 to 2.82", "La27": "8 F at 2.44 to 3.07, C114 2.60", "F97": "Zn109 1.86, La22 2.52, La5 2.54", "Zn109": "F97 1.86, C110 1.90", "C114": "H116 1.10, H117 1.11, H115 1.11, La27 2.60"}, "bader_charges_e": {"La5": 2.39, "La22": 2.39, "La27": 2.3, "F97": -0.78, "Zn109": 1.03, "C114": -0.41}, "gap_eV": {"r²SCAN+rVV10": 2.77, "HSE06-D3(BJ)": 4.06}, "dipole_e_Å": -0.02}, {"state": "the path's end", "is": "a minimum", "energy_eV": 0.88, "lengths_Å": {"C114–La27": 2.48, "Zn109–F97": 2.01, "Zn109–C114": 4.11, "F97–La5": 2.54, "F97–La22": 2.5}, "bonded_neighbours_Å": {"La5": "9 F at 2.35 to 2.71", "La22": "9 F at 2.36 to 2.82", "La27": "8 F at 2.45 to 3.04, C114 2.48", "F97": "Zn109 2.01, La22 2.50, La5 2.54", "Zn109": "C110 1.91, F97 2.01, F91 2.08, F96 2.08", "C114": "H116 1.10, H115 1.10, H117 1.10, La27 2.48"}, "bader_charges_e": {"La5": 2.39, "La22": 2.4, "La27": 2.25, "F97": -0.8, "Zn109": 1.1, "C114": -0.45}, "gap_eV": {"r²SCAN+rVV10": 2.15, "HSE06-D3(BJ)": 3.81}, "dipole_e_Å": -0.3, "other_bonds_since_the_reactants": "F91–Zn109 and F96–Zn109 formed"}, {"state": "the surface after the step", "is": "a minimum", "lengths_Å": {"C114–La27": 3.62}, "stiff_vibrations_per_cm": [1431, 1462, 2917, 2980, 2986], "bonded_neighbours_Å": {"La5": "8 F at 2.39 to 2.91, C114 2.79", "La22": "8 F at 2.38 to 2.85, C114 2.73", "La27": "9 F at 2.37 to 2.94", "C114": "H115 1.10, H117 1.10, H116 1.10, La22 2.73, La5 2.79"}, "bader_charges_e": {"La5": 2.33, "La22": 2.34, "La27": 2.38, "C114": -0.51}, "gap_eV": {"r²SCAN+rVV10": 3.99, "HSE06-D3(BJ)": 5.56}, "band_edges_from_the_vacuum_eV": {"r²SCAN+rVV10": {"highest_filled": -6.04, "lowest_empty": -2.05}, "HSE06-D3(BJ)": {"highest_filled": -6.59, "lowest_empty": -1.03}}, "dipole_e_Å": 0.0, "other_bonds_since_the_reactants": "La5–C114 and La22–C114 formed"}, {"state": "the leaving gas", "is": "a molecule of ZnCH₃F", "lengths_Å": {"Zn109–F97": 1.73}, "stiff_vibrations_per_cm": [1452, 1453, 3039, 3124, 3126], "bonded_neighbours_Å": {"F97": "Zn109 1.73", "Zn109": "F97 1.73, C110 1.89"}, "bader_charges_e": {"F97": -0.72, "Zn109": 1.01}, "homo_lumo_gap_eV": {"r²SCAN+rVV10": 6.9, "HSE06-D3(BJ)": 7.4}}]}, "structures": {"about": "Positions in Å of the reacting groups and the atoms that hold them, with the vacuum along +z. The minima and saddles are r²SCAN+rVV10's. The slab is periodic in its plane, so two bonded atoms may be printed a cell apart.", "the path's start": "La5 2.16 6.00 14.45; La22 6.13 6.07 14.45; La27 4.07 2.28 14.53; F91 2.52 8.00 15.66; F96 5.66 8.11 15.67; F97 4.19 5.42 15.72; Zn109 3.94 4.94 18.05; C110 3.66 6.75 18.60; H111 4.43 7.39 18.16; H112 2.69 7.13 18.25; H113 3.69 6.87 19.69; C114 4.22 3.06 17.71; H115 3.34 2.62 17.23; H116 4.39 2.46 18.60; H117 5.10 2.91 17.08", "the saddle": "La5 2.08 6.04 14.34; La22 6.20 6.06 14.35; La27 4.10 2.39 14.81; F91 2.68 7.83 15.80; F96 5.56 7.88 15.80; F97 4.15 5.56 15.72; Zn109 4.13 6.24 17.46; C110 4.11 7.12 19.14; H111 4.19 8.19 18.99; H112 3.19 6.88 19.66; H113 4.95 6.77 19.74; C114 4.19 3.31 17.25; H115 3.28 3.94 17.36; H116 4.21 2.64 18.12; H117 5.09 3.94 17.31", "the path's end": "La5 2.11 6.01 14.38; La22 6.18 6.03 14.39; La27 4.09 2.38 14.83; F91 2.75 7.90 15.88; F96 5.49 7.96 15.89; F97 4.17 5.63 15.83; Zn109 4.13 7.09 17.21; C110 4.11 7.17 19.12; H111 4.31 8.18 19.47; H112 3.14 6.85 19.50; H113 4.87 6.50 19.53; C114 4.31 2.98 17.23; H115 3.47 3.58 17.61; H116 4.35 2.07 17.84; H117 5.22 3.55 17.46"}, "run_times": ["search for a molecule's low forms with the learned potential OrbMol-v2, 2 runs (6 to 9 atoms): 13 to 14 s each on 8 vCPUs (AMD EPYC, Intel Xeon).", "search for the step's paths with the learned potential PET-MAD and D3(BJ) (117 atoms): 4,147 s on 16 vCPUs (AMD EPYC).", "r²SCAN+rVV10 relaxation, with the learned potential PET-MAD choosing the steps, 9 runs (108 to 117 atoms): 36 to 279 s each on 16 vCPUs (AMD EPYC, Intel Xeon).", "r²SCAN+rVV10 single point, with a search for lower electronic states, 12 runs (108 to 117 atoms): 63 to 163 s each on 16 vCPUs (AMD EPYC, Intel Xeon, Intel Xeon 6975P-C).", "r²SCAN+rVV10 relaxation of a molecule in the DFT code, with the learned potential PET-MAD choosing the steps, 3 runs (6 to 9 atoms): 24 to 36 s each on 8 vCPUs (AMD EPYC).", "r²SCAN+rVV10 single point of a molecule in the DFT code, with a search for lower electronic states, 5 runs (6 to 9 atoms): 26 to 43 s each on 8 vCPUs (AMD EPYC, AMD EPYC 9755).", "r²SCAN+rVV10 search for saddles and their ends in the DFT code, with the learned potential PET-MAD choosing the steps (117 atoms): 499 s on 16 vCPUs (AMD EPYC).", "rev-vdW-DF2 single point of a molecule in the DFT code, with a search for lower electronic states, 4 runs (6 to 9 atoms): 17 to 29 s each on 8 vCPUs (AMD EPYC, Intel Xeon).", "RPBE single point of a molecule in the DFT code, with a search for lower electronic states, 4 runs (6 to 9 atoms): 10 to 16 s each on 8 vCPUs (AMD EPYC, Intel Xeon).", "HSE06-D3(BJ) single point of a molecule in the DFT code, with a search for lower electronic states, 4 runs (6 to 9 atoms): 28 to 40 s each on 8 vCPUs (AMD EPYC, Intel Xeon).", "ωB97M-V single point of a molecule in the DFT code, with a search for lower electronic states, 2 runs (6 to 9 atoms): 78 to 161 s each on 8 vCPUs (Intel Xeon).", "rev-vdW-DF2 single point, with a search for lower electronic states, 3 runs (108 to 111 atoms): 46 to 89 s each on 16 vCPUs (AMD EPYC).", "RPBE single point, with a search for lower electronic states, 3 runs (108 to 111 atoms): 44 to 66 s each on 16 vCPUs (AMD EPYC).", "HSE06-D3(BJ) single point, with a search for lower electronic states, 2 runs (108 to 111 atoms): 15 to 27 s each on one H200.", "ωB97M-V single point, with a search for lower electronic states, 3 runs (108 to 111 atoms): 28 to 39 s each on one H200.", "rev-vdW-DF2 single points on 4 structures in the DFT code, with a search for lower electronic states (117 atoms): 443 s on 16 vCPUs (AMD EPYC).", "RPBE single points on 4 structures in the DFT code, with a search for lower electronic states (117 atoms): 321 s on 16 vCPUs (Intel Xeon).", "HSE06-D3(BJ) single points on 4 structures in the DFT code, with a search for lower electronic states (117 atoms): 66 s on one H100.", "ωB97M-V single points on 4 structures in the DFT code, with a search for lower electronic states (117 atoms): 152 s on one H100.", "r²SCAN+rVV10 force constants by finite differences in the DFT code, 5 runs (108 to 117 atoms): 623 to 1,589 s each on 16 vCPUs (AMD EPYC, Intel Xeon).", "r²SCAN+rVV10 force constants by finite differences in the DFT code, 2 runs (6 to 9 atoms): 171 to 254 s each on 8 vCPUs (Intel Xeon).", "search for bound states with the learned potential PET-MAD and D3(BJ) (117 atoms): 341 s on 16 vCPUs (AMD EPYC).", "HSE06-D3(BJ) single point, with a search for lower electronic states (108 atoms): 15 s on one H100.", "search for low forms with the learned potential PET-MAD and D3(BJ) (111 atoms): 1,431 s on 16 vCPUs (AMD EPYC).", "r²SCAN+rVV10 relaxation of a molecule in the DFT code, with the learned potential OrbMol-v2 choosing the steps, 2 runs (6 to 9 atoms): 19 to 20 s each on 16 vCPUs (AMD EPYC).", "a run of the DFT code that needed more memory, 2 runs (6 to 9 atoms): 49 to 50 s each on 8 vCPUs (AMD EPYC).", "ωB97M-V single point of a molecule in the DFT code, with a search for lower electronic states, 2 runs (6 to 9 atoms): 17 to 18 s each on one H200."]}